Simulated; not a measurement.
{"formula": "LiEuPSe4", "space_group": "Ama2", "property": "piezoelectric response", "method": {"name": "PBEsol+U (U = 8.8 eV on Eu), from the Berry phases and stresses of strained cells, the Born charges and the vibrations at Γ, at 0 K, in its magnetic order", "program": "dft", "known_error": "In our tests of r²SCAN on three crystals like wurtzite, d₃₃ was 2 to 20% from the measured one, and a soft crystal's coefficients, or those whose electrons' and atoms' parts largely cancel, can be much further off; none of those tests was in PBEsol+U."}, "notes": ["The coefficients are the independent ones of one domain, in Voigt's notation, with x along a and y in the plane of a and b. e is for a held strain, and d for a free crystal.", "The remaining notes are on the crystal's structure and ground state.", "A real form can lie above another if it is made at high pressure or temperature. DFT can also misrank two forms, as r²SCAN puts rutile above anatase, and hcp Co above bcc.", "r²SCAN can make the volume of a compound of divalent Eu 5% too small.", "r²SCAN puts europium's filled 4f states too high, so the real gap may be much wider than r²SCAN's.", "r²SCAN+rVV10 can choose the wrong magnetic order, or give one to a crystal that really has none."], "caution": "Some of these results are doubtful; see the notes after them.", "structure": {"cell": {"a": 9.753, "b": 9.846, "c": 7.33}, "sites": [["Li", "4a", 0, 0, 0], ["Eu", "4a", 0, 0, 0.4737], ["P", "4b", 0.25, 0.2098, 0.9853], ["Se", "4b", 0.25, 0.0233, 0.1617], ["Se", "4b", 0.25, 0.3912, 0.1626], ["Se", "8c", 0.0594, 0.2091, 0.8185]], "relaxed_in": "r²SCAN+rVV10", "starting_structure": "a calculated one from the Materials Project"}, "values": {"largest_longitudinal_e_C_per_m2": 0.56, "largest_longitudinal_d_pC_per_N": 15.7, "largest_shear_d_pC_per_N": 32.6, "size_of_hydrostatic_d_pC_per_N": 3.2, "largest_longitudinal_g_mV_m_per_N": 149, "largest_thickness_coupling_k2_percent": 5.2, "largest_shear_thickness_coupling_k2_percent": 12.3, "largest_clamped_film_e31f_C_per_m2": 0.76, "largest_harvesting_figure_GPa": 6.4, "e_C_per_m2": {"e15": 0.41, "e24": -0.3, "e31": 0.7, "e32": -0.57, "e33": -0.12}, "d_pC_per_N": {"d15": 24.8, "d24": -22.4, "d31": 17.7, "d32": -14.9, "d33": -6.0}, "elastic_constants_GPa": {"C11": 61.6, "C12": 18.6, "C13": 19.3, "C22": 53.2, "C23": 17.0, "C33": 35.0, "C44": 13.4, "C55": 16.5, "C66": 15.4}}, "ground_state": {"method": "r²SCAN+rVV10", "program": "dft", "energy_above_hull_meV_per_atom": 70, "magnetic_order": "antiferromagnetic"}, "notes_on_the_results": {"notes": ["Perturbation theory here doesn't take r²SCAN+rVV10 with spin, so the crystal was relaxed again in PBEsol+U, with a U of 8.8 eV on Eu. These results are for that crystal, and the structure that is given is the one from which it began. The new cell is 0.9% smaller, and its gap on the k-mesh is 1.00 eV. Part of any difference from a crystal whose values are in another functional is then the functional's.", "A soft polar vibration needs a finer k-mesh than this calculation has, so the values are less certain than usual.", "The longitudinal e is largest in size along (x, y, z) = (0.83, 0.00, 0.56), at +0.56 C/m². Of that, +0.22 comes from the electrons with the atoms held, and +0.34 from the atoms' shifts, to which the vibration at 191 cm⁻¹ (77% Li and 22% Se, by kinetic energy) gives +0.21.", "A plate's most nearly longitudinal thickness vibration has a coupling k² of up to 5.2%, with the plate's normal along (x, y, z) = (0.00, 0.73, 0.68). Along it, the stiffness against stretching is 45 GPa. A shear thickness vibration's k² is up to 12.3%, with the normal along (x, y, z) = (0.45, 0.47, 0.76).", "In a film that its substrate holds in the plane, the transverse coefficient e₃₁,f, which is the charge on its faces for a stretch in the plane, is up to 0.76 C/m² in size, with the film's normal along c. The harvesting figure e₃₁,f²/ε is up to 6.4 GPa, with the normal along c.", "In size, the largest longitudinal d is 15.7 pC/N, along (x, y, z) = (0.00, 0.78, 0.63). The largest voltage coefficient g of a plate with electrodes on its faces, which is d over the free crystal's permittivity, both along its normal, is 149 mV m/N, along (x, y, z) = (0.00, 0.79, 0.61). The largest shear coefficient of any cut is 32.6 pC/N in size, with the field along c, and the shear in the plane normal to the field. The hydrostatic coefficient, which is the polarisation that an equal pressure on all sides gives, is 3.2 pC/N in size. For a field along the polar axis, in whichever sense gives the larger result, the least of the three principal strain coefficients is −14.9 pC/N.", "The lowest vibration at Γ, at 7 cm⁻¹, is too near zero to tell whether the crystal would distort.", "The remaining notes are on the crystal's structure and ground state.", "Another structure of this formula, one built by analogy with a form of LiEuPS₄, in space group I4_1/acd, lies 42 meV per atom below the crystal."]}, "run_times": {"this_property": ["PBEsol+U single point (28 atoms, 16 k-points, spin-polarised): 98 s on 4 vCPUs (AMD EPYC).", "PBEsol+U single point (28 atoms, 54 k-points, spin-polarised): 1.9 min on 16 vCPUs (AMD EPYC).", "PBEsol+U relaxation (28 atoms, 36 k-points, spin-polarised, 6 steps): 3.0 min on 16 vCPUs (Intel Xeon).", "PBEsol+U single point with band energies, 2 runs (28 atoms, 54 k-points, spin-polarised): 2.4 min (bands at 4 k-points) and 6.1 min (bands at 47 k-points) on 16 vCPUs (AMD EPYC).", "PBEsol+U DFPT Γ-point phonons, permittivity and Born charges with their ground state (28 atoms, 54 k-points, spin-polarised): 1.8 h on 32 vCPUs (AMD EPYC).", "PBEsol+U single point with Berry-phase polarisation, 7 runs (28 atoms, 80 k-points, spin-polarised): 5.7 to 11 min each on 16 vCPUs, summing to 57 min.", "Together these used 77 vCPU-hours."]}}